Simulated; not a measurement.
{"series": "Guests put into the same voids of amorphous Cu₅₀Zr₅₀, in which only the guest changes", "guest": "P", "host": "amorphous Cu₅₀Zr₅₀", "what": "One extra P atom, put in turn into each cell's roomiest void and the roomiest that lies 4.5 Å or more from that, and the lowest way that was found out of the place in which it comes to rest. That can be the site of a host atom, which it has pushed away. These are single hops, often uphill or with neighbours moving too, and not a path across the film.", "method": "Plane-wave PAW DFT in our DFT code, in neutral cells at the host's own lattice, with a Gaussian smearing of 0.1 eV and no vibrational terms. r²SCAN relaxed the atoms to about 0.025 eV/Å, and ran climbing-image elastic bands to 0.06, at the one k-point (¼, ¼, ¼) and without the program's default test that a top has only one unstable direction. Its energies are single points with a search for lower electronic states, on a shifted 2×2×2 mesh, with a smooth cutoff centred on 510 eV, and are extrapolated to no smearing. PBEsol and RPBE have the same structures, scaled to the host's volume in that functional, with no relaxation or search of their own, so a very low barrier can come out negative. They start from r²SCAN's state, or for a foreign guest from V to Ni afresh, with a moment on it.", "search": "The learned potential PET-MAD-S 1.6 let the guest fall, up to six times, to any lower state that it found within 2 Å or behind a barrier under 0.3 eV. It then pulled it in up to 16 directions until it rested in a well 2 Å or more away, and relaxed up to six of those paths. r²SCAN ran up to four of the lowest. From r²SCAN's start, another learned potential then made bands to up to 32 points around the guest, and r²SCAN ran up to three of the lowest. Where r²SCAN met a lower start, both searches proposed again from there, for up to six rounds in all. r²SCAN's lowest band from the last start that moves the guest 1.8 Å or more is given, with any that ends in a well preferred. In 1 of the voids a like guest's result pointed to a much lower path or site, so its path, or its whole structure with this guest in its place, was tried too, with more rounds from any lower start. ", "definitions": "The solution energy is the cell's with the guest, less the host's and that of an atom of the guest's element. Where the host relaxed to a lower state once the guest was taken out, that state is the reference (host_settled_by_eV). The barrier is the path's top over its start, and the top over the element is the sum of those two. Any settling of the glass along the path counts in its top and end. An element's reference is its crystal, relaxed in each functional: black P, which swells by over 30% in RPBE. A rate is (kT/h) exp(−barrier/kT), with that prefactor assumed, for a guest that is already at the start. It ignores the hop back, and so is no rate of diffusion. Neighbours lie within 0.45 Å of the sum of the two covalent radii. Charges and volumes are Bader's, and are null where the program warned of unstable basins at or beside the guest, and for Be, whose charges proved erratic. Moments are Hirshfeld's, and in a host that is otherwise no magnet a small one on the cell alone may be an artefact. atoms_near lists those within 3.6 Å of the guest, by their x, y and z from it in Å. band is at the one k-point, and gives each image's distance of the guest from its start in Å, and its energy in eV. Of the other bands, an unfinished one was usually stopped as too high, so its top is no saddle, and one to no well ends under 0.05 eV below its top. band's_warnings are the program's own codes. estimated_change_at_a_relaxed_volume_eV comes from the pressures and the bulk modulus, and isn't included in any value.", "lab_check": "This missed its check. In 16 scored cases in glasses of metals alone, the main method's mean barrier was on average 48% from the measured activation energy of diffusion (Hahn et al., 1987; Dörner and Mehrer, 1991; Sharma et al., 1994; Faupel et al., 2003; Rigoni et al., 2024), and too low in all, where our mark was 20%. So these single hops' barriers and rates shouldn't be taken for those of long-range diffusion. Changes between guests in one glass were off by a mean of 0.18 eV, or 65% of their measured size, and 8 of the 8 over 0.3 eV had the right sign. Ag's mean barrier in CuZr was 32% over a doubtful measurement that we had set aside beforehand. No solution energy was checked.", "known_errors": "Sites differ, so in nitrides and carbides a case's mean solution energy has a standard error of about 0.24 eV (34% of its typical size), and its mean barrier one of 0.23 eV (18%). In other hosts those are 0.16 eV (26%) and 0.18 eV (16%). A missed path leaves a barrier too high, and a missed site leaves a solution energy too high and usually its barrier too low. A settling of the glass that no run exposed counts as binding, and leaves a solution energy too low. The later rounds of the search lowered the first round's top by over 0.1 eV in 161 of 791 voids. In 5% of hops the motion across the top is chiefly the host's, so the barrier of the guest's own step may differ. In 15 cases, a search twice as hard from another seed moved 90 solution energies by a mean of 0.24 eV (31% of their mean size): 22 down and 14 up by over 0.1 eV, and at worst by 2.0. It moved 88 barriers by a mean of 0.29 eV (22% of their mean size): 22 down and 24 up by over 0.1 eV, and at worst by 2.5. It moved those 15 cases' mean barriers by a mean of 0.16 eV (12% of their mean size). Going from the one k-point to the mesh moved 1309 barriers of voids and vacancies by a mean of 0.05 eV (5% of their mean size), and a 3×3×3 mesh then moved 16 voids' barriers by a mean of 0.02 eV (1% of their mean size). VASP's r²SCAN, on the same structures, differed from 23 barriers by a mean of 0.005 eV (0.5% of their mean size). The test of a top's order left 13 voids' barriers unchanged, 12 of them in metallic glasses. Three more, in trial cells of nitrides, gave no comparison, as the repeat found a lower start. No larger cell was tried.", "the_host": {"cells": "3 periodic cells with no surface, chosen from four or five for a low energy and no strong Bragg peak, though so small a cell can be partly ordered or demixed. Learned potentials quenched them from the melt (NEP89, under 1 GPa, at about 1 and 6 K/ps). The learned PET-MAD-S 1.6 annealed each briefly and kept whichever of 530 or more local disturbances, swaps of unlike atoms among them, lowered it, and r²SCAN relaxed it to about zero stress. Such a glass can still settle further, and a deposited film can be more porous, less pure or crystalline.", "atoms_in_a_cell": {"Cu": 50, "Zr": 50}, "in_r²SCAN_without_spin": {"density_g_cm3": 7.39, "one_cell's_rough_bulk_modulus_GPa": 120, "states_at_the_Fermi_level_per_eV_and_atom": 0.82}}, "over_the_voids": {"solution_energy_eV": {"count": 6, "mean": {"r²SCAN": -2.49, "PBEsol": -2.45, "RPBE": -2.22}, "r²SCAN's_range": [-3.02, -1.82], "r²SCAN's_standard_error": 0.19, "methods'_agreement_beyond_0.05_eV": {"on_each_member's_sign": {"agree": 6, "disagree": 0}, "on_each_pair's_order": {"agree": 14, "disagree": 0}}}, "barrier_eV": {"count": 6, "mean": {"PBEsol": 0.99, "RPBE": 0.96}, "r²SCAN's_range": [0.28, 1.34], "r²SCAN's_standard_error": 0.17, "methods'_agreement_beyond_0.05_eV": {"on_each_member's_sign": {"agree": 6, "disagree": 0}, "on_each_pair's_order": {"agree": 9, "too_close_to_tell": 5}}}, "top_over_the_element_eV": {"count": 6, "mean": {"r²SCAN": -1.49, "PBEsol": -1.46, "RPBE": -1.26}, "r²SCAN's_range": [-1.68, -1.03], "r²SCAN's_standard_error": 0.1, "methods'_agreement_beyond_0.05_eV": {"on_each_member's_sign": {"agree": 6, "disagree": 0}, "on_each_pair's_order": {"agree": 11, "disagree": 0, "too_close_to_tell": 4}}}}, "voids": [{"cell": 1, "solution_energy_eV": {"r²SCAN": -3.02, "PBEsol": -2.97, "RPBE": -2.69}, "barrier_eV": {"r²SCAN": 1.34, "PBEsol": 1.3, "RPBE": 1.18}, "top_over_the_element_eV": {"r²SCAN": -1.68, "PBEsol": -1.67, "RPBE": -1.51}, "end_over_start_eV": {"r²SCAN": 1.26, "PBEsol": 1.19, "RPBE": 1.08}, "log10_of_the_hop's_rate_per_s": {"100 °C": {"r²SCAN": -5.2, "PBEsol": -4.6, "RPBE": -3.1, "spread": 2.1}, "400 °C": {"r²SCAN": 3.1, "PBEsol": 3.4, "RPBE": 4.3, "spread": 1.2}}, "in_r²SCAN": {"start's_distance_from_the_void_Å": 0.1, "at_the_start": {"neighbours": {"Zr": {"count": 8, "shortest_Å": 2.53, "mean_Å": 2.72}}, "charge_e": -2.07, "volume_Å³": 22.6, "moment_μB": 0.0, "atoms_near": "Zr 2.35 -0.73 0.61; Zr -0.19 0.48 2.50; Zr -0.03 -1.80 -1.84; Zr -1.42 1.90 -1.07; Zr -2.70 -0.71 -0.01; Zr 1.51 0.94 -2.22; Zr 1.49 2.36 0.82; Zr -0.55 -2.51 1.44; Cu -1.53 0.06 -3.06"}, "host_atoms_displaced_over_1_Å_at_the_start": {}, "rise_in_the_cell's_pressure_on_insertion_GPa": 0.93, "estimated_change_at_a_relaxed_volume_eV": {"solution_energy": -0.04, "barrier": -0.01}, "at_the_top": {"neighbours": {"Cu": {"count": 1, "shortest_Å": 2.43, "mean_Å": 2.43}, "Zr": {"count": 6, "shortest_Å": 2.46, "mean_Å": 2.68}}, "charge_e": -1.76, "volume_Å³": 21.8, "moment_μB": 0.0}, "moving_most_across_the_top": "the guest", "at_the_end": {"neighbours": {"Cu": {"count": 2, "shortest_Å": 2.25, "mean_Å": 2.33}, "Zr": {"count": 5, "shortest_Å": 2.49, "mean_Å": 2.6}}, "charge_e": null, "moment_μB": 0.0}, "jump_Å": 2.56, "neighbours_left_behind": 4, "other_atoms_that_moved_over_1_Å": [], "band": [[0.0, 0.0], [0.4, 0.13], [0.6, 0.3], [0.7, 0.52], [1.0, 0.88], [1.5, 1.24], [2.0, 1.46], [2.3, 1.43], [2.6, 1.38]], "other_bands'_tops_eV": ["1.46", "1.46", "1.58", "1.58 (unfinished)", "1.76 (unfinished)"], "moved_with_spin": false, "rise_in_the_cell's_pressure_from_start_to_top_GPa": 0.11}}, {"cell": 1, "solution_energy_eV": {"r²SCAN": -2.33, "PBEsol": -2.26, "RPBE": -2.07}, "barrier_eV": {"r²SCAN": 1.3, "PBEsol": 1.24, "RPBE": 1.25}, "top_over_the_element_eV": {"r²SCAN": -1.03, "PBEsol": -1.02, "RPBE": -0.82}, "end_over_start_eV": {"r²SCAN": 0.23, "PBEsol": 0.24, "RPBE": 0.19}, "log10_of_the_hop's_rate_per_s": {"100 °C": {"r²SCAN": -4.6, "PBEsol": -3.9, "RPBE": -4.0, "spread": 0.7}, "400 °C": {"r²SCAN": 3.5, "PBEsol": 3.8, "RPBE": 3.8, "spread": 0.3}}, "in_r²SCAN": {"start's_distance_from_the_void_Å": 1.6, "at_the_start": {"neighbours": {"Cu": {"count": 1, "shortest_Å": 2.21, "mean_Å": 2.21}, "Zr": {"count": 7, "shortest_Å": 2.53, "mean_Å": 2.71}}, "charge_e": null, "moment_μB": 0.0}, "host_atoms_displaced_over_1_Å_at_the_start": {"Cu": 3, "Zr": 1}, "rise_in_the_cell's_pressure_on_insertion_GPa": 1.08, "estimated_change_at_a_relaxed_volume_eV": {"solution_energy": -0.05, "barrier": 0.0}, "at_the_top": {"neighbours": {"Cu": {"count": 3, "shortest_Å": 2.33, "mean_Å": 2.37}, "Zr": {"count": 5, "shortest_Å": 2.49, "mean_Å": 2.74}}, "charge_e": -1.38, "volume_Å³": 19.6, "moment_μB": 0.0, "atoms_near": "Cu -1.07 1.87 0.87; Cu 0.73 1.29 -1.87; Cu -2.39 -0.17 0.10; Zr 0.12 -1.49 -2.00; Zr -0.89 -0.32 2.46; Zr 1.73 1.79 0.90; Zr 2.32 -1.30 0.88; Zr -1.98 1.73 -1.70; Zr -1.84 -2.72 0.30"}, "moving_most_across_the_top": "Zr, 3.3 Å from the guest", "at_the_end": {"neighbours": {"Cu": {"count": 2, "shortest_Å": 2.24, "mean_Å": 2.31}, "Zr": {"count": 5, "shortest_Å": 2.48, "mean_Å": 2.64}}, "charge_e": null, "moment_μB": 0.0, "cell's_moment_μB": 0.8}, "jump_Å": 3.41, "neighbours_left_behind": 5, "other_atoms_that_moved_over_1_Å": [], "band": [[0.0, 0.0], [0.3, 0.18], [0.7, 0.44], [1.2, 0.74], [2.0, 1.21], [2.5, 1.17], [2.7, 1.24], [2.9, 1.31], [3.1, 1.05], [3.3, 0.57], [3.4, 0.33]], "other_bands'_tops_eV": ["1.31", "1.51", "1.51 (unfinished)", "1.54 (unfinished)", "1.79 (unfinished)"], "moved_with_spin": false, "rise_in_the_cell's_pressure_from_start_to_top_GPa": 0.05}}, {"cell": 2, "solution_energy_eV": {"r²SCAN": -2.85, "PBEsol": -2.82, "RPBE": -2.57}, "barrier_eV": {"r²SCAN": 1.22, "PBEsol": 1.26, "RPBE": 1.23}, "top_over_the_element_eV": {"PBEsol": -1.56, "RPBE": -1.34}, "end_over_start_eV": {"r²SCAN": 0.94, "PBEsol": 0.98, "RPBE": 0.86}, "log10_of_the_hop's_rate_per_s": {"100 °C": {"r²SCAN": -3.6, "PBEsol": -4.2, "RPBE": -3.7, "spread": 0.6}, "400 °C": {"r²SCAN": 4.0, "PBEsol": 3.7, "RPBE": 4.0, "spread": 0.3}}, "in_r²SCAN": {"start's_distance_from_the_void_Å": 0.3, "at_the_start": {"neighbours": {"Cu": {"count": 2, "shortest_Å": 2.46, "mean_Å": 2.47}, "Zr": {"count": 6, "shortest_Å": 2.6, "mean_Å": 2.68}}, "charge_e": null, "moment_μB": 0.0, "cell's_moment_μB": 1.7, "atoms_near": "Cu -0.43 -1.30 -2.04; Cu 0.14 -1.78 1.72; Zr -0.60 0.71 2.43; Zr 2.11 -1.49 -0.41; Zr 0.97 1.11 -2.17; Zr -2.09 1.41 -0.78; Zr 2.17 1.51 0.93; Zr -2.09 -1.88 0.02; Cu -0.04 2.85 0.26; Cu 0.14 -3.47 -0.25"}, "host_atoms_displaced_over_1_Å_at_the_start": {}, "rise_in_the_cell's_pressure_on_insertion_GPa": 0.73, "estimated_change_at_a_relaxed_volume_eV": {"solution_energy": -0.02, "barrier": -0.02}, "at_the_top": {"neighbours": {"Cu": {"count": 1, "shortest_Å": 2.17, "mean_Å": 2.17}, "Zr": {"count": 6, "shortest_Å": 2.5, "mean_Å": 2.66}}, "charge_e": null, "moment_μB": 0.0, "cell's_moment_μB": 0.7, "atoms_near": "Cu -0.51 1.52 1.46; Zr 0.55 -0.96 -2.25; Zr 2.05 -0.02 1.49; Zr -2.38 -0.67 -0.75; Zr -0.88 -1.36 2.14; Zr 1.93 1.78 -0.97; Zr -0.86 1.82 -2.06; Zr 1.39 -3.04 -0.03; Cu -2.51 2.41 -0.07"}, "moving_most_across_the_top": "the guest", "at_the_end": {"neighbours": {"Cu": {"count": 2, "shortest_Å": 2.26, "mean_Å": 2.38}, "Zr": {"count": 6, "shortest_Å": 2.55, "mean_Å": 2.64}}, "charge_e": null, "moment_μB": 0.0, "cell's_moment_μB": 1.4}, "jump_Å": 3.2, "neighbours_left_behind": 5, "other_atoms_that_moved_over_1_Å": ["Cu 1.3"], "band": [[0.0, 0.0], [0.0, 0.28], [0.2, 0.23], [1.6, 0.96], [1.8, 0.82], [1.9], [2.7, 0.46], [2.8, 0.36], [3.2, 0.24], [3.2, 0.77], [3.2, 0.84]], "band's_warnings": ["neb_end_point"], "other_bands'_tops_eV": ["1.19", "1.19", "1.41", "1.43 (unfinished)", "1.56 (unfinished)"], "moved_with_spin": false, "rise_in_the_cell's_pressure_from_start_to_top_GPa": 0.27}}, {"cell": 2, "solution_energy_eV": {"r²SCAN": -1.82, "PBEsol": -1.79, "RPBE": -1.6}, "barrier_eV": {"r²SCAN": 0.28, "PBEsol": 0.3, "RPBE": 0.24}, "top_over_the_element_eV": {"r²SCAN": -1.53, "PBEsol": -1.49, "RPBE": -1.36}, "end_over_start_eV": {"r²SCAN": 0.19, "PBEsol": 0.24, "RPBE": 0.16}, "log10_of_the_hop's_rate_per_s": {"100 °C": {"r²SCAN": 9.1, "PBEsol": 8.9, "RPBE": 9.6, "spread": 0.7}, "400 °C": {"r²SCAN": 11.0, "PBEsol": 10.9, "RPBE": 11.3, "spread": 0.4}}, "in_r²SCAN": {"start's_distance_from_the_void_Å": 0.3, "at_the_start": {"neighbours": {"Cu": {"count": 3, "shortest_Å": 2.28, "mean_Å": 2.32}, "Zr": {"count": 4, "shortest_Å": 2.58, "mean_Å": 2.64}}, "charge_e": null, "moment_μB": 0.0, "cell's_moment_μB": 2.7}, "host_atoms_displaced_over_1_Å_at_the_start": {}, "rise_in_the_cell's_pressure_on_insertion_GPa": 0.95, "estimated_change_at_a_relaxed_volume_eV": {"solution_energy": -0.04, "barrier": -0.01}, "at_the_top": {"neighbours": {"Cu": {"count": 2, "shortest_Å": 2.16, "mean_Å": 2.25}, "Zr": {"count": 5, "shortest_Å": 2.56, "mean_Å": 2.67}}, "charge_e": null, "moment_μB": 0.0, "cell's_moment_μB": 2.4, "atoms_near": "Cu -0.18 -1.36 1.67; Cu 1.88 -0.27 -1.37; Zr 0.45 2.18 -1.27; Zr -0.32 -2.18 -1.32; Zr -0.87 1.99 1.45; Zr 2.16 0.32 1.65; Zr -2.69 -0.54 0.92; Cu -0.72 0.07 -2.87; Cu -2.88 0.42 -1.65; Zr 2.29 -2.66 0.44"}, "moving_most_across_the_top": "the guest", "at_the_end": {"neighbours": {"Cu": {"count": 2, "shortest_Å": 2.16, "mean_Å": 2.19}, "Zr": {"count": 5, "shortest_Å": 2.55, "mean_Å": 2.66}}, "charge_e": -1.42, "volume_Å³": 19.5, "moment_μB": 0.0, "cell's_moment_μB": 1.6}, "jump_Å": 2.09, "neighbours_left_behind": 3, "other_atoms_that_moved_over_1_Å": [], "band": [[0.0, 0.0], [0.2, 0.01], [0.3, 0.03], [0.6, 0.08], [1.0, 0.26], [1.4, 0.3], [1.6, 0.28], [1.7, 0.25], [1.8, 0.25], [1.9, 0.25], [2.1, 0.24]], "band's_warnings": ["neb_end_point"], "other_bands'_tops_eV": ["0.30", "0.91", "0.47 (unfinished)", "0.48 (unfinished)", "0.76 (unfinished)", "0.98 (unfinished)"], "moved_with_spin": false, "rise_in_the_cell's_pressure_from_start_to_top_GPa": 0.13}}, {"cell": 3, "solution_energy_eV": {"r²SCAN": -2.12, "PBEsol": -2.11, "RPBE": -1.83}, "barrier_eV": {"r²SCAN": 0.69, "PBEsol": 0.68, "RPBE": 0.64}, "top_over_the_element_eV": {"r²SCAN": -1.43, "PBEsol": -1.43, "RPBE": -1.19}, "end_over_start_eV": {"r²SCAN": 0.51, "PBEsol": 0.6, "RPBE": 0.54}, "log10_of_the_hop's_rate_per_s": {"100 °C": {"r²SCAN": 3.5, "PBEsol": 3.7, "RPBE": 4.3, "spread": 0.8}, "400 °C": {"r²SCAN": 7.9, "PBEsol": 8.1, "RPBE": 8.4, "spread": 0.5}}, "in_r²SCAN": {"start's_distance_from_the_void_Å": 0.9, "at_the_start": {"neighbours": {"Cu": {"count": 3, "shortest_Å": 2.24, "mean_Å": 2.5}, "Zr": {"count": 6, "shortest_Å": 2.5, "mean_Å": 2.71}}, "charge_e": null, "moment_μB": 0.0, "cell's_moment_μB": 1.3}, "host_atoms_displaced_over_1_Å_at_the_start": {}, "rise_in_the_cell's_pressure_on_insertion_GPa": 0.94, "estimated_change_at_a_relaxed_volume_eV": {"solution_energy": -0.04, "barrier": -0.01}, "at_the_top": {"neighbours": {"Cu": {"count": 2, "shortest_Å": 2.26, "mean_Å": 2.39}, "Zr": {"count": 6, "shortest_Å": 2.52, "mean_Å": 2.78}}, "charge_e": null, "moment_μB": 0.0, "atoms_near": "Cu -1.56 -0.26 1.62; Zr 1.16 1.99 -1.01; Cu 0.76 -0.96 2.21; Zr 1.57 -2.12 -0.22; Zr -0.06 -0.40 -2.68; Zr -1.70 -2.09 -0.65; Zr 0.35 1.87 2.04; Zr -3.07 1.06 -0.07; Zr 3.12 0.41 1.10; Cu -1.71 2.02 -2.14; Cu -1.24 3.18 0.10; Cu -1.22 -2.64 1.96"}, "moving_most_across_the_top": "the guest", "at_the_end": {"neighbours": {"Cu": {"count": 2, "shortest_Å": 2.3, "mean_Å": 2.41}, "Zr": {"count": 7, "shortest_Å": 2.61, "mean_Å": 2.78}}, "charge_e": null, "moment_μB": 0.0, "cell's_moment_μB": 2.2}, "jump_Å": 2.3, "neighbours_left_behind": 4, "other_atoms_that_moved_over_1_Å": ["Zr 2.2", "Cu 1.4", "Zr 1.3", "Cu 1.1", "Cu 1.1"], "band": [[0.0, 0.0], [0.2, 0.27], [0.9, 0.74], [1.5, 0.47], [1.6, 0.43], [1.7, 0.47], [1.7, 0.41], [1.8, 0.47], [1.9, 0.63], [2.2, 0.68], [2.3, 0.61]], "band's_warnings": ["neb_end_point"], "other_bands'_tops_eV": ["1.07", "1.07", "1.36", "1.41", "1.21 (unfinished)", "1.35 (unfinished)", "1.60 (unfinished)"], "moved_with_spin": false, "rise_in_the_cell's_pressure_from_start_to_top_GPa": 0.12}}, {"cell": 3, "doubts": ["Some of these results are doubtful; see the notes after them."], "solution_energy_eV": {"r²SCAN": -2.8, "PBEsol": -2.76, "RPBE": -2.55}, "end_over_start_eV": {"PBEsol": 1.21, "RPBE": 1.18}, "log10_of_the_hop's_rate_per_s": {"100 °C": {"r²SCAN": -2.9, "PBEsol": -3.0, "RPBE": -3.5, "spread": 0.6}, "400 °C": {"r²SCAN": 4.4, "PBEsol": 4.3, "RPBE": 4.1, "spread": 0.3}}, "in_r²SCAN": {"start's_distance_from_the_void_Å": 0.3, "at_the_start": {"neighbours": {"Zr": {"count": 6, "shortest_Å": 2.48, "mean_Å": 2.55}}, "charge_e": -1.91, "volume_Å³": 21.3, "moment_μB": 0.0, "cell's_moment_μB": 1.6, "atoms_near": "Zr 1.75 -1.72 0.37; Zr -1.60 -1.73 -0.89; Zr -2.02 1.46 0.37; Zr 1.34 1.51 1.54; Zr 0.96 1.00 -2.19; Zr -0.87 -1.01 2.32; Cu 0.86 -1.67 -2.26; Cu -0.38 3.04 -1.23; Cu -1.84 1.31 -2.41"}, "host_atoms_displaced_over_1_Å_at_the_start": {}, "rise_in_the_cell's_pressure_on_insertion_GPa": 0.89, "estimated_change_at_a_relaxed_volume_eV": {"solution_energy": -0.04, "barrier": 0.0}, "at_the_top": {"neighbours": {"Cu": {"count": 3, "shortest_Å": 2.39, "mean_Å": 2.44}, "Zr": {"count": 7, "shortest_Å": 2.57, "mean_Å": 2.85}}, "charge_e": -1.54, "volume_Å³": 20.0, "moment_μB": 0.0, "cell's_moment_μB": 1.4, "atoms_near": "Cu -0.77 -1.69 1.51; Cu 1.40 -1.97 0.30; Cu -2.25 -0.80 -0.76; Zr 1.22 -0.18 -2.25; Zr -1.97 0.84 1.57; Zr 0.52 2.62 0.30; Zr 1.01 0.47 2.52; Zr -1.68 1.46 -1.91; Zr 3.10 0.48 0.41; Zr -0.84 -2.99 -0.85"}, "moving_most_across_the_top": "Cu, 4.3 Å from the guest", "at_the_end": {"neighbours": {"Cu": {"count": 3, "shortest_Å": 2.38, "mean_Å": 2.45}, "Zr": {"count": 6, "shortest_Å": 2.55, "mean_Å": 2.72}}, "charge_e": -1.59, "volume_Å³": 19.7, "moment_μB": 0.0}, "jump_Å": 2.94, "neighbours_left_behind": 3, "other_atoms_that_moved_over_1_Å": ["Zr 1.6", "Cu 1.1", "Cu 1.0"], "band": [[0.0, 0.0], [0.2, 0.45], [0.8, 1.11], [1.3, 1.08], [1.5, 0.94], [1.6, 1.02], [1.7, 1.06], [2.2, 1.08], [2.5, 1.11], [2.7, 1.2], [2.9, 1.06]], "other_bands'_tops_eV": ["1.21", "1.21", "1.24", "1.57", "1.57"], "moved_with_spin": false, "rise_in_the_cell's_pressure_from_start_to_top_GPa": 0.02}, "notes_on_the_results": {"doubts": ["The end lies under 0.05 eV below the top, on the band or in the single points, so the guest may fall straight back."]}}], "run_times": ["a search for paths on the learned potential PET-MAD-S 1.6 (101 atoms): 2,788 s on 16 vCPUs (AMD EPYC).", "r²SCAN relaxations and elastic bands in our DFT code, for a guest in a void, 15 runs (101 atoms): 25 to 141 s each on one H100.", "searches for saddles and their ends with a learned potential, and not DFT, 6 runs (101 atoms): 75 to 263 s each on one shared H100.", "searches for lower electronic states, and single points in r²SCAN, PBEsol and RPBE, in our DFT code, 7 runs (100 to 101 atoms): 48 to 234 s each on one H100.", "a search for paths on the learned potential PET-MAD-S 1.6 (101 atoms): 846 s on 4 vCPUs (AMD EPYC).", "r²SCAN relaxation of an element's crystal in our DFT code (4 atoms): 27 s on 8 vCPUs (AMD EPYC).", "PBEsol relaxation of an element's crystal in our DFT code (4 atoms): 21 s on 8 vCPUs (AMD EPYC).", "RPBE relaxation of an element's crystal in our DFT code (4 atoms): 36 s on 8 vCPUs (AMD EPYC).", "searches for lower electronic states, and single points in r²SCAN, PBEsol and RPBE, in our DFT code, 2 runs (100 atoms): 63 to 140 s each on one H200."]}